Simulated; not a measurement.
{"material": "amorphous Zn₃₅In₂₂Si₂₂Sn₂₁ oxide", "family": "amorphous oxide semiconductors", "design": {"base": "Zn", "second": "Si", "second_percent": 22, "third": "Sn", "third_percent": 21, "fourth": "In", "fourth_percent": 22}, "nominal_atomic_percent": {"In": 8.66, "O": 60.63, "Si": 8.66, "Sn": 8.27, "Zn": 13.78}, "method": "One cell of this glass, which learned potentials quenched from the melt and DFT then relaxed. One cell's values scatter about the glass's. Springs kept the hot anions from pairing. So fast a quench leaves more disorder than a real glass has, and the composition may really crystallise or unmix. VASP then calculated the cells in r²SCAN+rVV10 at one k-point, without spin. A cell counts as relaxed if no force is over 0.15 eV/Å. A learned potential proposes how the ions follow a strain or a field, and directions in which it slides are pinned. That can leave one cell's modulus a fifth too high. The moduli are Voigt's averages, an upper bound. Neighbours are counted within 1.32 times the cation's usual distance to its three nearest anions, and their means are over the cations. The mean bond length averages each kind of bond's median. The formation energy is from the elements' crystals and molecules, whose runs had their own cutoff and k-meshes, with no correction. The electrons' responses are plain r²SCAN's. ε∞ is from our DFT code, by perturbation theory on a 3×3×3 mesh, with the cells as VASP had relaxed them. The ions' part of κ is VASP's, with Born charges from a finite field at one k-point. The spectrum is VASP's, of independent electrons on a 3×3×3 mesh, with the empty bands raised by HSE06's shift. Tauc's line is fitted where α is 30,000 to 200,000 per cm, and no gap is given where it ends well below the cells' lowest transitions. The index is at 633 nm, from our DFT code's ε∞, with that spectrum's dispersion.", "check_against_measurements": {"summary": "Against measurements on dense films and bulk glasses of oxides and oxynitrides, this method's mean error, and its root-mean-square error in a change, were: density 1% low and 5% (45 cases); Young's modulus 18% low and 21% (29 cases); index 1% high and 3% (34 cases); dielectric constant κ 3% low and 37% (76 cases); Tauc gap 13% low and 23% (31 cases, and 1 with no value). Over amorphous materials of all sorts, they were 1% high and 2% for 50 bond lengths, and 1% high and 13% for 53 coordination numbers. No formation energy or thermal conductivity was compared. Those cases had ε∞ from VASP's finite field at one k-point, so the index and κ with our DFT code's ε∞ haven't been compared with measurements.", "properties": {"density": {"bar": "met", "least_change_taken_as_resolved": "12%"}, "Young's modulus": {"bar": "missed, with an error in a change of 21% (23% among films), against a bar of 11% and 64% for predicting no change", "least_change_taken_as_resolved": "26%"}, "refractive index": {"bar": "missed, with an error in a change of 4.1% among films, against a bar of 3.5% and 19% for predicting no change", "least_change_taken_as_resolved": "7%"}, "dielectric constant κ": {"bar": "missed, with an error in a change of 37% (45% among films), against a bar of 15% and 90% for predicting no change", "least_change_taken_as_resolved": "57%"}, "mean bond length": {"bar": "missed, with an error in a change of 2.7% among films, against a bar of 2% and 22% for predicting no change", "least_change_taken_as_resolved": "4%"}, "mean coordination number": {"bar": "missed, with an error in a change of 13% (15% among films), against a bar of 10% and 69% for predicting no change", "least_change_taken_as_resolved": "17%"}}}, "atoms_in_the_cell": {"In": 10, "O": 61, "Si": 8, "Sn": 8, "Zn": 14}, "density_g_per_cm3": 5.782, "youngs_modulus_gpa": 88.762, "mean_coordination": 5.0, "mean_bond_length_angstrom": 2.004, "formation_energy_ev_per_atom": -1.986, "static_dielectric_constant": 15.125, "refractive_index": 2.023, "bulk_modulus_gpa": 101.833, "shear_modulus_gpa": 32.76, "electronic_dielectric_constant": 3.93, "hse06_gap_between_levels_at_gamma_ev": 2.578, "failures": [], "structure_from_the_learned_potential": {"cubic_cell_side_angstrom": 10.679, "positions_angstrom": {"In": [[5.592, 3.62, 5.045], [7.285, 1.437, 6.736], [9.743, 5.306, 5.184], [2.85, 7.077, 0.798], [3.216, 8.019, 4.291], [8.782, 5.78, 10.307], [3.191, 4.638, 3.282], [10.014, 0.55, 1.875], [2.793, 9.17, 7.449], [1.554, 1.102, 9.56]], "O": [[3.369, 9.143, 1.114], [8.156, 10.256, 8.494], [1.925, 5.177, 7.647], [8.957, 6.627, 1.725], [3.114, 0.514, 8.137], [8.379, 2.544, 8.876], [0.91, 2.537, 8.231], [9.365, 9.221, 1.543], [4.069, 8.76, 9.011], [7.765, 5.947, 5.476], [3.604, 3.042, 7.858], [5.67, 1.057, 8.204], [4.952, 0.976, 0.603], [8.232, 3.948, 0.488], [6.75, 7.983, 8.176], [2.558, 7.441, 6.184], [7.348, 10.271, 5.481], [0.816, 7.419, 0.931], [5.231, 7.724, 5.122], [9.463, 1.127, 6.578], [3.68, 6.058, 9.983], [9.605, 4.198, 3.372], [9.943, 10.133, 4.285], [5.794, 3.864, 9.732], [2.749, 0.676, 2.591], [5.253, 5.668, 7.813], [5.982, 5.201, 3.323], [1.415, 4.141, 4.361], [1.226, 4.111, 1.873], [0.16, 6.91, 4.304], [0.942, 9.658, 6.573], [8.221, 0.894, 2.819], [0.028, 5.196, 9.559], [7.573, 1.342, 0.268], [3.179, 6.623, 2.805], [5.293, 0.21, 3.472], [3.766, 4.579, 5.424], [8.295, 8.215, 3.931], [1.956, 1.65, 5.543], [3.609, 9.856, 5.299], [2.508, 2.651, 10.558], [0.19, 1.948, 3.249], [1.099, 10.551, 0.879], [10.242, 6.361, 7.125], [7.781, 5.323, 8.477], [4.725, 1.559, 5.989], [9.147, 8.663, 6.363], [6.71, 6.321, 0.336], [4.186, 4.223, 1.283], [10.48, 3.694, 6.192], [1.569, 9.02, 3.061], [1.193, 7.535, 8.779], [6.121, 8.095, 2.503], [7.317, 2.561, 4.975], [8.805, 7.98, 9.829], [6.568, 2.958, 2.287], [4.083, 2.729, 3.501], [10.148, 2.135, 0.258], [6.663, 9.259, 10.534], [6.388, 3.448, 7.124], [0.24, 10.229, 9.24]], "Si": [[7.568, 8.926, 9.176], [0.434, 3.566, 3.176], [4.237, 1.569, 7.56], [6.349, 4.555, 8.277], [2.222, 9.987, 1.904], [8.62, 2.503, 10.472], [8.65, 9.433, 4.953], [0.702, 6.074, 8.298]], "Sn": [[9.941, 10.148, 7.554], [7.609, 8.071, 1.255], [6.412, 1.003, 2.049], [3.552, 1.015, 4.416], [1.84, 3.417, 6.565], [6.148, 4.618, 1.276], [6.678, 6.912, 4.058], [10.445, 7.818, 2.601]], "Zn": [[0.816, 3.736, 0.026], [0.171, 0.998, 5.05], [0.152, 8.535, 10.18], [4.647, 9.879, 10.427], [3.652, 5.944, 6.784], [5.097, 7.138, 9.076], [6.047, 1.89, 9.846], [8.027, 6.863, 7.184], [3.674, 4.128, 9.789], [9.776, 2.875, 7.709], [8.269, 2.821, 3.383], [5.635, 9.636, 4.933], [0.498, 7.842, 5.989], [3.575, 2.26, 1.497]]}}, "structure_relaxed_by_dft": {"cubic_cell_side_angstrom": 10.657, "positions_angstrom": {"In": [[5.57, 3.594, 5.068], [7.282, 1.427, 6.739], [9.727, 5.302, 5.183], [2.83, 7.025, 0.795], [3.199, 8.013, 4.286], [8.781, 5.779, 10.293], [3.193, 4.628, 3.277], [9.992, 0.554, 1.868], [2.739, 9.099, 7.505], [1.53, 1.116, 9.552]], "O": [[3.357, 9.1, 1.11], [8.141, 10.266, 8.458], [1.947, 5.173, 7.634], [8.906, 6.603, 1.723], [3.103, 0.477, 8.157], [8.37, 2.545, 8.84], [0.938, 2.534, 8.188], [9.33, 9.205, 1.534], [4.078, 8.709, 9.009], [7.748, 5.928, 5.476], [3.621, 3.012, 7.88], [5.669, 1.021, 8.203], [4.928, 0.979, 0.594], [8.238, 3.945, 0.482], [6.737, 7.986, 8.148], [2.541, 7.42, 6.171], [7.331, 10.251, 5.473], [0.791, 7.384, 0.926], [5.212, 7.675, 5.129], [9.453, 1.154, 6.55], [3.631, 6.017, 9.934], [9.562, 4.202, 3.368], [9.932, 10.12, 4.265], [5.802, 3.859, 9.728], [2.738, 0.666, 2.584], [5.265, 5.658, 7.8], [5.966, 5.169, 3.328], [1.411, 4.15, 4.335], [1.196, 4.176, 1.854], [0.156, 6.89, 4.287], [0.956, 9.655, 6.551], [8.202, 0.875, 2.817], [0.045, 5.203, 9.533], [7.574, 1.33, 0.26], [3.173, 6.614, 2.811], [5.29, 0.187, 3.468], [3.719, 4.521, 5.462], [8.274, 8.193, 3.914], [1.966, 1.662, 5.51], [3.599, 9.827, 5.288], [2.492, 2.645, 10.555], [0.191, 1.966, 3.216], [1.093, 10.518, 0.865], [10.235, 6.368, 7.109], [7.789, 5.322, 8.47], [4.711, 1.535, 5.994], [9.135, 8.65, 6.341], [6.656, 6.324, 0.308], [4.152, 4.247, 1.292], [10.482, 3.702, 6.175], [1.548, 8.993, 3.056], [1.22, 7.544, 8.762], [6.083, 8.049, 2.5], [7.269, 2.505, 4.952], [8.785, 7.983, 9.801], [6.558, 2.94, 2.25], [4.086, 2.72, 3.5], [10.149, 2.123, 0.231], [6.646, 9.266, 10.514], [6.394, 3.431, 7.121], [0.236, 10.21, 9.208]], "Si": [[7.551, 8.937, 9.148], [0.421, 3.589, 3.15], [4.228, 1.528, 7.57], [6.36, 4.544, 8.271], [2.213, 9.953, 1.897], [8.615, 2.499, 10.439], [8.633, 9.418, 4.928], [0.727, 6.075, 8.274]], "Sn": [[9.93, 10.152, 7.518], [7.569, 8.061, 1.248], [6.398, 0.981, 2.042], [3.556, 0.999, 4.4], [1.871, 3.431, 6.521], [6.117, 4.606, 1.261], [6.661, 6.881, 4.059], [10.403, 7.797, 2.591]], "Zn": [[0.831, 3.759, 0.018], [0.177, 1.029, 5.032], [0.142, 8.54, 10.173], [4.615, 9.873, 10.392], [3.677, 5.959, 6.772], [5.121, 7.093, 9.118], [6.037, 1.884, 9.831], [8.021, 6.869, 7.172], [3.645, 4.096, 9.709], [9.782, 2.902, 7.7], [8.245, 2.808, 3.384], [5.609, 9.607, 4.978], [0.495, 7.85, 5.949], [3.562, 2.261, 1.5]]}}, "run_times": ["r²SCAN response to a field in our DFT code, 4 runs (97 to 102 atoms): 25 to 31 s each on one H100."]}